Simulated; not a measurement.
{"material": "P6₃/mmc Sm(0001) on Fm-3m Ni(111)", "family": "joints between two conductors", "design": {"substrate": "Ni", "film": "Sm", "fit": 1}, "method": "One abrupt interface between two stoichiometric slabs in vacuum, at 0 K, with the film strained to the substrate. Indices are on the axes of each space group's standard setting. Each crystal was relaxed beforehand in r²SCAN+rVV10 in VASP. The learned potential PET-MAD ranked its faces and endings, and with D3 chose the arrangement, and but for magnetic metals and some other magnets set the film's thinning and inner displacements and each slab's far face, which DFT holds as they are. r²SCAN+rVV10 in our DFT code (PAW, 480 eV, dipole correction) relaxed up to 6 Å on each side of the interface, and the same atoms of each slab alone, for up to three pairs of endings. The values are those of the pair with the highest work of separation less the cost of its two cuts, which is the potential's less what the bare slabs gain in DFT.", "check_against_measurements": {"summary": "The works were compared with published values for 30 pairs. The 6 pairs of solid elements, whose values rest on estimated surface energies, were 0.27 J/m² off (root mean square), but the 24 of a metal on a carbide, nitride or boride, mostly measured as liquid drops and then raised by 28% (the median by which the solid metals' calculated surface energies exceed their liquids' measured surface tensions), were 1.3 J/m² too high on average, and their differences hardly beat predicting none (1.15 against 1.26 J/m²). The work functions of 41 faces, nearly all of elements, were 0.31 eV off, and 0.11 eV too low on average. Works between other compounds, and the distance, are unchecked. About a fifth of the library was added after this comparison: most of its magnets, ordered alloys and semimetals, every crystal of over 24 atoms, and those with Pr, Nd or a noble gas.", "properties": {"work of separation": {"bar": "missed, with an error in a change of 1.18 J/m², against a bar of 0.45 and 1.44 for predicting no change", "least_change_taken_as_resolved": "1.45 J/m²"}, "contact potential": {"bar": "missed, with an error in a change of 0.41 eV, against a bar of 0.30 and 0.82 for predicting no change", "least_change_taken_as_resolved": "0.45 eV"}}}, "known_limit": "Where our DFT code holds a lanthanide's 4f shell in the core, it uses pslibrary's PAW files with an added f projector. That projector was set by agreement with VASP, so a repeat in VASP isn't wholly independent.", "warnings": ["The 4f electrons of Sm are held in the core, as for a trivalent atom, by pslibrary's PAW files with an added f projector that was set by agreement with VASP.", "Nothing tests how far the two crystals would react in time, or whether this interface could be grown. Other faces, endings or oxygen contents can give very different values."], "substrate": {"formula": "Ni", "space_group": "Fm-3m", "lattice_lengths_A": [3.469, 3.469, 3.469], "face": "(111)", "cells_in_the_ending": 1, "outer_planes_before_relaxing": "Ni, Ni at 2.0 Å", "bare_work_function_eV": 4.98}, "film": {"formula": "Sm", "space_group": "P6_3/mmc", "lattice_lengths_A": [3.631, 3.631, 11.685], "face": "(0001)", "cells_in_the_ending": 1, "outer_planes_before_relaxing": "Sm, Sm at 2.9 Å", "note": "The lattice lengths are the unstrained crystal's, and the bare levels the strained film's.", "bare_work_function_eV": 3.33}, "fit": "4 cells of Sm(0001) on 9 of Ni(111), with [2-1-10] along [10-1], in 46.9 Å² and 70 atoms; the film is strained by +1.3% and +1.3% in the plane and −0.8% along its normal", "values": {"work_of_separation_J_per_m2": 3.86, "shortest_distance_across_A": 2.5, "contact_potential_eV": -1.65}, "standard_errors": {}, "definitions": {"work_of_separation_J_per_m2": "The energy to part the interface into two relaxed slabs, with the film still strained.", "shortest_distance_across_A": "The shortest distance between an atom of the substrate and one of the film.", "contact_potential_eV": "The film's work function less the substrate's, on the bare faces that join."}, "search": ["the learned potential PET-MAD, with D3's dispersion, relaxed 32 placings, and has a work of separation of 4.31 J/m² for this one", "Sm ends, before relaxing and in one cell of its face, in Sm, Sm at 2.9 Å", "the potential has no spin, and was given Y in place of Sm", "in the search, ferromagnetic Ni kept its bulk's structure throughout"], "other_endings": [], "bonding": "shortest distance across 2.50 Å (Sm–Ni, the film's atom first); contacts within 1.17 times their covalent radii and 0.7 Å of both atoms' shortest: Sm–Ni 32.0 per nm² at 2.50–3.31 Å", "structure": {"cell_A": [[7.359, 0.0, 0.0], [-3.679, 6.373, 0.0], [0.0, 0.0, 34.56]], "symbols": "Ni Ni Ni Ni Ni Ni Ni Ni Ni Ni Ni Ni Ni Ni Ni Ni Ni Ni Ni Ni Ni Ni Ni Ni Ni Ni Ni Ni Ni Ni Ni Ni Ni Ni Ni Ni Ni Ni Ni Ni Ni Ni Ni Ni Ni Ni Ni Ni Ni Ni Ni Ni Ni Ni Sm Sm Sm Sm Sm Sm Sm Sm Sm Sm Sm Sm Sm Sm Sm Sm", "substrate_atoms": 54, "positions_from_the_learned_potential_A": [[1.23, 0.71, 6.86], [0.0, 1.42, 8.86], [0.0, 0.0, 10.87], [1.23, 0.71, 12.87], [0.0, 1.42, 14.87], [0.0, 0.0, 16.88], [-0.0, 2.83, 6.86], [-1.23, 3.54, 8.86], [-1.23, 2.12, 10.87], [0.0, 2.83, 12.87], [-1.23, 3.54, 14.87], [-1.23, 2.12, 16.88], [-1.23, 4.96, 6.86], [-2.45, 5.66, 8.86], [4.91, 4.25, 10.87], [-1.23, 4.96, 12.87], [-2.45, 5.66, 14.87], [4.91, 4.25, 16.88], [3.68, 0.71, 6.86], [2.45, 1.42, 8.86], [2.45, -0.0, 10.87], [3.68, 0.71, 12.87], [2.45, 1.42, 14.87], [2.45, -0.0, 16.88], [2.45, 2.83, 6.86], [1.23, 3.54, 8.86], [1.23, 2.12, 10.87], [2.45, 2.83, 12.87], [1.23, 3.54, 14.87], [1.23, 2.12, 16.88], [1.23, 4.96, 6.86], [0.0, 5.66, 8.86], [0.0, 4.25, 10.87], [1.23, 4.96, 12.87], [0.0, 5.66, 14.87], [0.0, 4.25, 16.88], [6.13, 0.71, 6.86], [4.91, 1.42, 8.86], [4.91, -0.0, 10.87], [6.13, 0.71, 12.87], [4.91, 1.42, 14.87], [4.91, -0.0, 16.88], [4.91, 2.83, 6.86], [3.68, 3.54, 8.86], [3.68, 2.12, 10.87], [4.91, 2.83, 12.87], [3.68, 3.54, 14.87], [3.68, 2.12, 16.88], [3.68, 4.96, 6.86], [2.45, 5.66, 8.86], [2.45, 4.25, 10.87], [3.68, 4.96, 12.87], [2.45, 5.66, 14.87], [2.45, 4.25, 16.88], [3.68, 3.87, 27.7], [1.84, 4.94, 24.94], [1.84, 2.82, 22.09], [1.84, 5.01, 19.12], [-0.0, 3.87, 27.7], [-1.84, 4.94, 24.94], [5.51, 2.8, 22.08], [-1.82, 5.01, 19.11], [5.52, 0.68, 27.7], [3.68, 1.75, 24.94], [0.0, 5.99, 22.08], [3.67, 1.76, 19.2], [1.84, 0.68, 27.7], [0.0, 1.75, 24.94], [3.68, 6.01, 22.05], [0.0, 1.8, 19.09]], "relaxed_positions_A": [[1.23, 0.71, 6.86], [0.0, 1.42, 8.86], [0.0, 0.0, 10.87], [1.22, 0.71, 12.86], [-0.0, 1.41, 14.88], [-0.0, -0.02, 16.94], [0.0, 2.83, 6.86], [-1.23, 3.54, 8.86], [-1.23, 2.12, 10.87], [-0.0, 2.83, 12.87], [-1.22, 3.54, 14.87], [-1.26, 2.14, 16.88], [-1.23, 4.96, 6.86], [-2.45, 5.66, 8.86], [4.91, 4.25, 10.87], [-1.22, 4.96, 12.88], [-2.46, 5.68, 14.87], [4.88, 4.23, 16.82], [3.68, 0.71, 6.86], [2.45, 1.42, 8.86], [2.45, 0.0, 10.87], [3.68, 0.7, 12.86], [2.44, 1.41, 14.82], [2.46, 0.03, 16.92], [2.45, 2.83, 6.86], [1.23, 3.54, 8.86], [1.23, 2.12, 10.87], [2.44, 2.83, 12.85], [1.22, 3.54, 14.87], [1.26, 2.14, 16.87], [1.23, 4.96, 6.86], [0.0, 5.66, 8.86], [0.0, 4.25, 10.87], [1.22, 4.96, 12.88], [-0.0, 5.67, 14.92], [-0.0, 4.24, 16.97], [6.13, 0.71, 6.86], [4.91, 1.42, 8.86], [4.91, 0.0, 10.87], [6.14, 0.71, 12.86], [4.92, 1.41, 14.82], [4.9, 0.02, 16.92], [4.91, 2.83, 6.86], [3.68, 3.54, 8.86], [3.68, 2.12, 10.87], [4.91, 2.83, 12.85], [3.68, 3.55, 14.79], [3.68, 2.14, 16.71], [3.68, 4.96, 6.86], [2.45, 5.66, 8.86], [2.45, 4.25, 10.87], [3.68, 4.97, 12.85], [2.46, 5.68, 14.87], [2.47, 4.23, 16.82], [3.67, 3.88, 27.81], [1.84, 4.95, 25.05], [1.84, 2.82, 22.13], [1.83, 4.96, 19.19], [-0.01, 3.88, 27.81], [-1.84, 4.95, 25.05], [5.52, 2.82, 22.13], [-1.82, 4.96, 19.19], [5.51, 0.69, 27.81], [3.68, 1.76, 25.05], [0.0, 6.02, 22.13], [3.68, 1.76, 19.18], [1.83, 0.69, 27.81], [-0.0, 1.76, 25.05], [3.68, 6.02, 22.13], [0.0, 1.78, 19.17]], "largest_force_eV_per_A": 0.077}, "run_times": ["structure search with the learned potential PET-MAD and D3 (70 atoms): 69 s on 16 vCPUs (AMD EPYC).", "r²SCAN+rVV10 relaxation of a slab in our DFT code, 2 runs (70 atoms): 3,943 to 13,251 s each on 16 vCPUs (AMD EPYC).", "r²SCAN+rVV10 single point of a slab in our DFT code (70 atoms): 1,121 s on 60 vCPUs (Intel Xeon).", "r²SCAN+rVV10 relaxation of a slab in our DFT code (54 atoms): 152 s on 16 vCPUs (AMD EPYC).", "r²SCAN+rVV10 single point of a slab in our DFT code (54 atoms): 97 s on 16 vCPUs (AMD EPYC).", "r²SCAN+rVV10 relaxation of a slab in our DFT code (16 atoms): 145 s on 16 vCPUs (AMD EPYC).", "r²SCAN+rVV10 single point of a slab in our DFT code (16 atoms): 112 s on 16 vCPUs (AMD EPYC).", "a step, with no result as it stopped with an error, 2 runs: 3,246 to 3,320 s each on 16 vCPUs (AMD EPYC)."]}